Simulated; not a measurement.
{"step": "MoI2* → MoI* + I*", "face": "Mo₅Si₃(110)", "about": "Part of a network of reactions for the thermal atomic layer deposition of Mo5Si3 on itself. The slab was cut from the crystal at rev-vdW-DF2's lattice (a = 9.661, c = 4.905 Å), and is 6.8 Å thick, with its lowest 39% of atoms held and Si outermost. In rev-vdW-DF2 it had the lowest surface energy of 18 endings of 3 low-index faces that aren't polar, each in its smallest cell, at chemical potentials midway between those of the film's equilibria with its two neighbouring solids. In rev-vdW-DF2's tests of this slab with Cl, CO and an adatom, a finer k-mesh than the energies' moved an energy of adsorption by up to 0.01 eV (0.7%), a wider cell (where the site was the same) by 0.010 eV (0.5%), and more held layers by 0.11 eV (5.8%), where the percentages are of those energies' mean size.", "method": "Plane-wave PAW DFT in our DFT code. rev-vdW-DF2 made the structures and vibrations, from starts that learned potentials proposed, and r²SCAN+rVV10, optB88-vdW and RPBE are single points on those structures. optB88-vdW is close kin to rev-vdW-DF2, so their agreement shows little, and RPBE has no dispersion, so it binds large fragments too weakly. A star marks what is adsorbed. Each fragment is alone in its cell on a clean face, where a film that grows is crowded and rough. Energies are electronic, with no zero-point energy unless they say so. The slab is Mo30Si24, with its lowest 21 atoms held, in a cell of 1.01 nm² by 22.5 Å, with a dipole correction. Its k-mesh is 2×2 shifted for structures and 3×3 for energies, which are extrapolated from a Gaussian smearing of 0.2 eV. Each energy had a search for lower electronic states. rev-vdW-DF2's also tested for a magnet, and the other methods have spin only where it found one. Wavenumbers are with the slab held still, so by the reduced mass the stretch of a bond to one of its atoms is too low, by up to about half where that atom is much the lighter. Reactants and products are each at their lowest found, and apart, from runs that aren't among those timed here. Atoms count as bonded within 1.22 times the sum of their covalent radii plus 0.1 Å, and hollows of different stacking aren't told apart.", "search": "The learned potential PET-MAD began 18 scans and 40 guesses with the bonds half made, and refined the lowest, which it also tried at 24 other places. Another learned potential climbed from 32 copies of the lowest tops. DFT tried 4 of the lowest paths, and a lower one may exist. Moves between sites and conformers are taken to be faster than the step. One calculator jumped between all these structures, which is the likely cause of any warning on its trajectory's energy.", "known_errors": ["Against 15 barriers of small molecules on Ru, Rh, Ir and NiAl, derived from measurements (three are those of functionals that match molecular beams, one of them RPBE), the mean absolute error was 0.41 eV (46% of the mean size) in rev-vdW-DF2, 0.50 (55%) in r²SCAN+rVV10, 0.35 (39%) in optB88-vdW and 0.16 (18%) in RPBE. On average rev-vdW-DF2 put the 7 from the gas 0.56 eV (77%) too low, the 5 splittings on the surface 0.29 eV (31%) too low and the 3 recombinations 0.28 eV (22%) too high. In rev-vdW-DF2, 29 differences between them of over 0.2 eV (0.87 on average) were 58% off, and 86% had the right sign. So rev-vdW-DF2 missed our pass mark (0.2 eV and 25%, with differences under 50% off and 85% right in sign). RPBE met it. Trends between faces are barely tested. No measured case had a halogen, a precursor or a large ligand, or was on Mo or a silicide.", "In all 26 whole reactions that were checked against tabulated enthalpies (of metal halides, carbonyls and RuO₄), all four methods put the way from the gaseous precursor to the film too far uphill, by a mean 1.6 to 1.9 eV a molecule (47% to 57% of the mean size). Their spread doesn't show this error, and how it's shared among the steps is unknown.", "A random 162 steps were searched again on PET-MAD alone, about three times as hard and from another seed. In rev-vdW-DF2 its top was over 0.1 eV lower (about 14% of a typical barrier) in 24, and that much higher in 11. Only 10 of the lower ones were converged saddles that lead to the products, and those were at most 0.5 eV lower.", "As a test of the program alone, VASP made r²SCAN+rVV10 single points on the same structures for 1099 steps of smaller fragments without spin. Its barriers differed from our DFT code's by a mean 0.004 eV (0.6% of their mean size), and by at most 0.03."], "outcome": "The top is a saddle that was converged on DFT's forces, with a negative curvature along its mode. DFT relaxations from its two sides gave the structures before and after it. Those could stop at 0.05 eV/Å, so either may be a shelf and no true minimum.", "top_above_the_reactants_eV": {"rev-vdW-DF2": 1.5, "r²SCAN+rVV10": 1.58, "optB88-vdW": 1.46, "RPBE": 1.24, "range": "0.34 eV, 24% of their mean size (0.12 eV without RPBE)"}, "reaction_energy_eV": {"rev-vdW-DF2": 0.6, "r²SCAN+rVV10": 0.64, "optB88-vdW": 0.56, "RPBE": 0.49, "range": "0.15 eV, 26% of their mean size (0.08 eV without RPBE)", "signs": "agree"}, "rates": {"about": "By transition-state theory, at kT/h over the highest in free energy of the top and the two sides, with no tunnelling, diffusion or count of equivalent paths. Where two fragments meet, a constant is per site, and is to be multiplied by both coverages. The adsorbate's atoms vibrate harmonically on a rigid slab, with imaginary modes and those under 50 cm⁻¹ raised to that, which understates the entropy of what is loosely bound.", "°C": [200, 300, 400], "forward": {"rev-vdW-DF2_zero_point_change_to_the_top_eV": -0.01, "rev-vdW-DF2_prefactor_over_the_top_at_300_°C_per_s": "4.2e+12", "log10_rate_constant_per_s": {"rev-vdW-DF2": [-3.3, -0.5, 1.5], "r²SCAN+rVV10": [-4.1, -1.2, 0.9], "optB88-vdW": [-2.9, -0.2, 1.8], "RPBE": [-0.5, 1.8, 3.4], "range": [3.6, 3.0, 2.5], "range_without_RPBE": [1.2, 1.0, 0.9]}}, "backward": {"rev-vdW-DF2_zero_point_change_to_the_top_eV": -0.01, "rev-vdW-DF2_prefactor_over_the_top_at_300_°C_per_s": "2.7e+12", "log10_rate_constant_per_s": {"rev-vdW-DF2": [2.8, 4.5, 5.7], "r²SCAN+rVV10": [2.4, 4.2, 5.4], "optB88-vdW": [2.9, 4.6, 5.8], "RPBE": [4.5, 5.9, 6.9], "range": [2.1, 1.7, 1.5], "range_without_RPBE": [0.5, 0.4, 0.4]}}}, "in_rev-vdW-DF2": {"apart": {"MoI2*": "Mo to 3 Mo and 3 Si; I to 2 Mo (×2)", "MoI*": "Mo to 3 Mo and 3 Si; I to 2 Mo", "I*": "I to 2 Mo"}, "along_the_path": {"before": {"eV_against_the_top_on_the_structures_mesh": -1.51, "parting_Mo1–I2_Å": 2.83, "bonded": "Mo to 3 Mo and 3 Si; I to 2 Mo (×2)"}, "top": {"eV_against_the_top_on_the_structures_mesh": 0.0, "parting_Mo1–I2_Å": 4.02, "bonded": "Mo to 3 Mo and 3 Si; I to 2 Si; I to 2 Mo"}, "after": {"eV_against_the_top_on_the_structures_mesh": -0.08, "parting_Mo1–I2_Å": 4.59, "bonded": "Mo to 3 Mo and 3 Si; I to 1 Si; I to 2 Mo"}}, "at_the_top": {"bonds_to_the_slab_Å": {"Mo1–Si(s)": [2.37, 2.41, 2.44], "Mo1–Mo(s)": [2.82, 2.87, 3.06], "I2–Si(s)": [2.81, 2.92], "I3–Mo(s)": [2.8, 2.91]}, "own_bonds_Å": {"Mo1–I3": 2.84}, "bader_charge_e": -0.54, "bader_charges_e": {"Mo1": 0.16, "I2": -0.37, "I3": -0.33}, "work_function_eV": {"clean": 4.92, "with_it": 4.75}, "d_band_centre_of_the_bonded_atoms_when_clean_eV": -0.34, "largest_move_of_a_slab_atom_Å": 0.2, "wavenumbers_cm-1": "25i 33 63 79 96 115 163 189 213", "structure_Å": "Mo1 0.00 0.00 0.68; I2 -0.04 -3.55 2.57; I3 2.64 -0.46 1.61; Mo(s) -0.64 -0.57 -2.01; Si(s) 0.98 1.31 -1.04; Mo(s) -1.73 1.90 -1.00; Mo(s) 1.89 -1.51 -0.88; Si(s) -2.31 -0.52 0.10; Si(s) -0.56 -2.28 0.11; Si(s) 1.37 -3.86 0.03; Mo(s) 3.70 0.50 -0.93"}}, "run_times": ["a search for a fragment's poses with the learned potential PET-MAD (57 atoms): 457 s on 16 vCPUs (Intel Xeon).", "a search for a step's saddles with the learned potential PET-MAD (57 atoms): 578 s on 16 vCPUs (AMD EPYC).", "rev-vdW-DF2 search for a saddle and its ends in our DFT code, with the learned potential PET-MAD choosing the steps, 2 runs (57 atoms): 338 to 777 s each on 16 vCPUs (AMD EPYC, Intel Xeon).", "rev-vdW-DF2 relaxation of a slab in our DFT code (54 atoms): 20 s on 16 vCPUs (AMD EPYC).", "rev-vdW-DF2 single point on a slab in our DFT code, with a search for lower electronic states, 3 runs (54 to 57 atoms): 14 to 341 s each on 16 vCPUs (AMD EPYC, Intel Xeon).", "r²SCAN+rVV10 single point on a slab in our DFT code, with a search for lower electronic states, 2 runs (54 to 57 atoms): 105 to 128 s each on 16 vCPUs (AMD EPYC, Intel Xeon).", "optB88-vdW single point on a slab in our DFT code, with a search for lower electronic states, 2 runs (54 to 57 atoms): 19 to 38 s each on 16 vCPUs (AMD EPYC).", "RPBE single point on a slab in our DFT code, with a search for lower electronic states, 2 runs (54 to 57 atoms): 16 to 49 s each on 16 vCPUs (AMD EPYC, Intel Xeon).", "searches for saddles and their ends with a learned potential, and not DFT (57 atoms): 22 s on one shared H100.", "rev-vdW-DF2 force constants of an adsorbate by finite differences in our DFT code (57 atoms): 129 s on 16 vCPUs (AMD EPYC)."]}